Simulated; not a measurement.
{"formula": "C14H16CuN2O6", "space_group": "P-1", "property": "relaxed structure and formation energy", "method": {"name": "r²SCAN+rVV10", "program": "dft", "known_error": "On molecular and organic crystals with hydrogen in our tests, none with a Hubbard U, it put 14 formation energies 0.1 eV per atom below their measured enthalpies, and made volumes 5% too small, on average. Its competing phases and elements may have used any of our builds. Put on one zero, their energies agreed within 0.13 meV per atom in nine of ten, but about one magnetic run in fifty ended in another state."}, "notes": ["The hull is built from a list of measured and predicted phases of these elements, in the same method. Most of those were relaxed by a learned potential and then loosely by DFT, which in a few left the potential's cell as it was.", "In our tests the cohesive energies of 22 transition metals missed by 0.4 eV per atom on average, and a compound carries its elements' errors in proportion.", "The formation energy leaves out zero-point energy, which matters with so much hydrogen.", "The cohesive energy is relative to free atoms, and not to free molecules.", "An organic compound can lie far above the hull and still keep, since its bonds change only over high barriers.", "The groups are judged by their atoms' distances, and leave out bonds to metals.", "A label such as N1 counts that element's sites, in the structure's order.", "The formation energy is relative to N₂ molecules, H₂ molecules, fcc Cu, graphite and O₂ molecules.", "Our list of phases has no other structure of this formula, so none was compared.", "r²SCAN binds monovalent Cu in oxides too weakly against divalent Cu and the metal, by about 0.1 eV for each Cu atom in our test against measurement. So it makes Cu₂O unstable against CuO and Cu, though the real one is stable.", "Without a U, the gap in r²SCAN+rVV10 of a compound with moments on an open d shell can be several times too narrow.", "r²SCAN+rVV10 can choose the wrong magnetic order, or give one to a crystal that really has none."], "caution": "Some of these results are doubtful; see the notes after them.", "structure": {"cell": {"a": 8.676, "b": 10, "c": 9.971, "alpha": 115.14, "beta": 100.08, "gamma": 100.72}, "sites": [["N", "2i", 0.104, 0.1518, 0.9414], ["N", "2i", 0.2248, 0.4952, 0.5754], ["H", "2i", 0.0405, 0.3257, 0.1069], ["H", "2i", 0.14, 0.8399, 0.2943], ["H", "2i", 0.1369, 0.5741, 0.1543], ["H", "2i", 0.1303, 0.9468, 0.4865], ["H", "2i", 0.1704, -0.0117, 0.7688], ["H", "2i", 0.1679, 0.265, 0.4141], ["H", "2i", 0.3084, 0.8915, 0.4534], ["H", "2i", 0.3103, 0.18, 0.6962], ["H", "2i", 0.3162, 0.4566, 0.8421], ["H", "2i", 0.2975, 0.7234, 0.744], ["H", "2i", 0.3742, 0.1486, 0.3845], ["H", "2i", 0.341, 0.5243, 0.2871], ["H", "2i", 0.3895, 0.8002, 0.1267], ["H", "2i", 0.4168, 0.28, 0.1586], ["H", "2i", 0.481, 0.8941, 0.0337], ["H", "2i", 0.5184, 0.994, 0.2384], ["Cu", "1a", 0, 0, 0], ["Cu", "1g", 0, 0.5, 0.5], ["C", "2i", 0.1036, 0.2987, 0.0185], ["C", "2i", 0.1107, 0.7077, 0.4155], ["C", "2i", 0.1757, 0.1092, 0.8274], ["C", "2i", 0.1806, 0.413, 0.9864], ["C", "2i", 0.1747, 0.8559, 0.4117], ["C", "2i", 0.2523, 0.2164, 0.7882], ["C", "2i", 0.2561, 0.3695, 0.8683], ["C", "2i", 0.2633, 0.3633, 0.5079], ["C", "2i", 0.2785, 0.965, 0.1078], ["C", "2i", 0.3368, 0.6209, 0.6936], ["C", "2i", 0.4193, 0.3514, 0.5556], ["C", "2i", 0.4275, 0.9118, 0.1287], ["C", "2i", 0.4938, 0.6169, 0.7469], ["C", "2i", 0.4634, 0.5179, 0.3226], ["O", "2i", 0.0875, 0.7161, 0.5412], ["O", "2i", 0.0833, 0.5798, 0.2981], ["O", "2i", 0.1829, 0.906, 0.9719], ["O", "2i", 0.1847, 0.5605, 0.0653], ["O", "2i", 0.2484, 0.0631, 0.2226], ["O", "2i", 0.4575, 0.2192, 0.4891]], "relaxed_in": "r²SCAN+rVV10", "before_relaxation": {"source": "a measured one from the Crystallography Open Database", "space_group": "P-1", "cell": {"a": 8.973, "b": 10.138, "c": 10.247, "alpha": 114.92, "beta": 100.2, "gamma": 100.07}, "sites": [["N", "2i", 0.1058, 0.1543, 0.9482], ["N", "2i", 0.2198, 0.4905, 0.5722], ["H", "2i", 0.0571, 0.3254, 0.0999], ["H", "2i", 0.1383, 0.8453, 0.3275], ["H", "2i", 0.156, 0.571, 0.152], ["H", "2i", 0.1574, 0.9327, 0.5], ["H", "2i", 0.1739, 0.0143, 0.7843], ["H", "2i", 0.1825, 0.2779, 0.4249], ["H", "2i", 0.2948, 0.8718, 0.4431], ["H", "2i", 0.2973, 0.191, 0.7237], ["H", "2i", 0.3024, 0.4436, 0.8582], ["H", "2i", 0.3022, 0.7009, 0.7339], ["H", "2i", 0.38, 0.157, 0.397], ["H", "2i", 0.3803, 0.5349, 0.2981], ["H", "2i", 0.3798, 0.8029, 0.1016], ["H", "2i", 0.4477, 0.3117, 0.1822], ["H", "2i", 0.4698, 0.9168, 0.0563], ["H", "2i", 0.4778, 0.9668, 0.2251], ["Cu", "1a", 0, 0, 0], ["Cu", "1g", 0, 0.5, 0.5], ["C", "2i", 0.1072, 0.299, 0.0243], ["C", "2i", 0.1141, 0.7044, 0.4223], ["C", "2i", 0.1755, 0.1151, 0.8378], ["C", "2i", 0.1806, 0.4115, 0.9945], ["C", "2i", 0.1823, 0.852, 0.4233], ["C", "2i", 0.2497, 0.2205, 0.8011], ["C", "2i", 0.2525, 0.371, 0.881], ["C", "2i", 0.2582, 0.3611, 0.505], ["C", "2i", 0.2685, 0.9628, 0.1053], ["C", "2i", 0.3284, 0.6108, 0.6872], ["C", "2i", 0.407, 0.347, 0.5509], ["C", "2i", 0.412, 0.9073, 0.1238], ["C", "2i", 0.4784, 0.6037, 0.7376], ["C", "2i", 0.4813, 0.5291, 0.331], ["O", "2i", 0.0856, 0.7116, 0.5423], ["O", "2i", 0.0886, 0.5812, 0.3087], ["O", "2i", 0.1748, 0.9052, 0.9742], ["O", "2i", 0.1855, 0.5584, 0.0742], ["O", "2i", 0.2423, 0.0609, 0.2163], ["O", "2i", 0.444, 0.2151, 0.4832]]}}, "values": {"formation_energy_eV_per_atom": -0.364, "energy_above_hull_meV_per_atom": 190, "cohesive_energy_eV_per_atom": 4.88, "band_gap_eV": 1.8, "gap_is_direct": false, "least_direct_gap_eV": 2.33, "density_g_per_cm3": 1.67, "volume_Å3_per_atom": 9.45, "magnetic_order": "ferromagnetic", "kind_of_order_is_decided_in_this_method": false, "net_moment_μB_per_formula_unit": 1.0, "covalent_groups_of_non_metals_per_formula_unit": {"C5H5NO": 2, "C2H3O2": 2}, "dimensions_of_bonding": 0, "is_polar": false, "nearest_neighbours_Å": {"H–O": 1.01, "H–C": 1.08, "C–O": 1.26, "N–C": 1.34, "N–Cu": 1.97}, "neighbours": {"N1 and N2": "2 C at 1.34 Å (120° apart) and 1 Cu at 1.97 to 1.98 Å", "H1, H2, H4, H5, H6, H7, H8, H9, H10, H12, H13, H14, H15 and H16": "1 C at 1.08 to 1.09 Å", "H3 and H11": "1 O at 1.01 Å, facing 1 O at 1.55 to 1.56 Å (O–H···O 170 to 171°)", "Cu1 and Cu2": "2 N at 1.97 to 1.98 Å and 4 O (2 at 1.99 and 2 at 2.57 to 2.62 Å)", "C1, C3, C8 and C10": "1 H at 1.08 Å, 1 N at 1.34 Å and 1 C at 1.39 to 1.40 Å (N–C–C 121 to 122°)", "C2 and C9": "2 O at 1.26 to 1.27 Å (121 to 122° apart) and 1 C at 1.50 Å", "C4 and C11": "1 O at 1.33 to 1.34 Å and 2 C at 1.39 to 1.40 Å", "C5 and C12": "3 H at 1.09 Å and 1 C at 1.50 Å", "C6, C7, C13 and C14": "1 H at 1.08 Å and 2 C at 1.38 to 1.39 Å (C–C–C 119 to 120°)", "O1 and O3": "1 C at 1.27 Å and 1 Cu at 1.99 Å (C–O–Cu 104 to 106°)", "O2 and O5": "1 C at 1.26 Å and 1 Cu at 2.57 to 2.62 Å (C–O–Cu 77 to 78°)", "O4 and O6": "1 H at 1.01 Å and 1 C at 1.33 to 1.34 Å"}, "shortest_distances_of_other_pairs_Å": {"Cu–C": 2.62}, "lowest_mixture_of_other_formulas": [{"formula": "C", "share_of_atoms": 0.346}, {"formula": "H2O", "space_group": "R-3", "share_of_atoms": 0.231, "formation_energy_eV_per_atom": -1.067, "structure_is_from": "the Materials Project"}, {"formula": "(NH4)2CO3·H2O", "space_group": "Pnma", "share_of_atoms": 0.218, "formation_energy_eV_per_atom": -0.855, "structure_is_from": "OQMD"}, {"formula": "NH3·H2O", "space_group": "Pbca", "share_of_atoms": 0.179, "formation_energy_eV_per_atom": -0.675}, {"formula": "Cu", "share_of_atoms": 0.026}], "energy_above_that_mixture_meV_per_atom": 190}, "measured": ["Measured at an unlisted temperature: a = 8.973 Å, b = 10.138 Å, c = 10.247 Å, α = 114.92°, β = 100.20° and γ = 100.07° (Gao et al., Acta Crystallographica E, 2004; COD 2204414). The relaxed volume is 7.7% smaller. In the measured cell, the relaxed fractional coordinates put every atom but H within 0.17 Å of its measured place, and every H within 0.38 Å. A measured place of H is often rough, above all where it was found with X-rays, which hardly see H and put it too near the atom that it is bonded to."], "notes_on_the_results": {"notes": ["DFT reaches this structure both by itself and after a learned potential has taken the relaxation's first steps. No distortion of lower symmetry was looked for, except any that an order of spins or orbitals brings, so the crystal may be unstable against one.", "The lowest orders that were compared lie within 1 meV per magnetic atom of each other, so in this method the crystal would order only below about 10 K, if at all, unless other pairs of spins couple more strongly.", "Its volume ends 8% smaller than in the measured structure from which it began. The calculation leaves out thermal and zero-point expansion.", "The strongest bonds, judged by their lengths, form separate CuC₁₄O₆N₂H₁₆ groups, and the shortest contact between those is H–O at 1.55 Å. Between atoms other than H it is O–O at 2.55 Å.", "The magnetic order is undecided, since the lowest states are too close to rank with confidence.", "The band gap runs from the top of the valence bands at Γ in the majority spin to the bottom of the conduction bands at the zone-boundary point k = (0.5, 0, 0) in the other. The least direct gap within one spin lies at the zone-boundary point k = (0.5, 0, 0). Here k is in the reciprocal axes of the conventional cell."]}, "run_times": {"relaxation_and_ground_state": ["The learned potential PET-MAD, first guess at the structure, which DFT may not use (78 atoms): 55 s on 4 vCPUs (AMD EPYC).", "r²SCAN+rVV10 single point, 14 runs: from 8 s (78 atoms, 12 k-points, spin-polarised, light settings) to 47 s (156 atoms, 6 k-points, spin-polarised, light settings) on 16 vCPUs, summing to 5.3 min.", "r²SCAN+rVV10 relaxation, 6 runs (spin-polarised): from 40 s (78 atoms, 12 k-points, 13 steps) to 1.8 min (78 atoms, 60 k-points, 2 steps) on 16 vCPUs, summing to 7.5 min.", "r²SCAN+rVV10 single point with band energies, 2 runs (78 atoms, 64 k-points, spin-polarised): 50 s (bands at 39 k-points) and 2.9 min (bands at 77 k-points) on 16 vCPUs.", "Together these used 4.5 vCPU-hours."]}}